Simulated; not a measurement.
{"formula": "Cs2Y2ZrS6", "space_group": "C2/m", "property": "band gap", "method": {"name": "HSE06, without phonons or spin–orbit coupling, but for the values that name the coupling", "program": "dft", "known_error": "In our tests on 150 semiconductors to which it gave 1 to 4 eV, HSE06 missed the measured gap by 0.3 eV on average, and was up to about 1 eV too narrow in ionic ones."}, "notes": ["Coordinates of k are in the reciprocal axes of the conventional cell."], "values": {"band_gap_eV": 2.83, "gap_type": "indirect", "valence_top_at": "Γ", "conduction_bottom_at": "zone-boundary point k = (0, 1, 0)", "least_direct_gap_eV": 3.15, "least_direct_gap_at": "zone-boundary point k = (0, 1, 0)", "band_gap_with_spin_orbit_eV": 2.8}, "structure": {"cell": {"a": 6.801, "b": 11.728, "c": 8.485, "beta": 105.97}, "sites": [["Cs", "4g", 0, 0.1694, 0], ["Y", "4h", 0, 0.3333, 0.5], ["Zr", "2c", 0, 0, 0.5], ["S", "4i", 0.2556, 0, 0.3226], ["S", "8j", 0.2203, 0.1583, 0.6784]], "relaxed_in": "r²SCAN+rVV10", "starting_structure": "a calculated one from the Alexandria database"}, "ground_state": {"method": "r²SCAN+rVV10", "program": "dft", "energy_above_hull_meV_per_atom": 0, "band_gap_eV": 2.24, "magnetic_order": "none"}, "notes_on_the_results": {"notes": ["The gap with spin–orbit coupling is HSE06's, less the 0.03 eV that the coupling takes from the gap in r²SCAN on this structure."]}, "run_times": {"this_property": ["HSE06 single point with band energies (11 atoms, 30 k-points, bands at 4 k-points): 18 s on 16 vCPUs (AMD EPYC).", "r²SCAN single point, 2 runs (11 atoms): 6 s (30 k-points) and 12 s (135 k-points) on 4 vCPUs (AMD EPYC).", "r²SCAN single point with band energies (11 atoms, 30 k-points, bands at 77 k-points): 9 s on 16 vCPUs (AMD EPYC).", "r²SCAN single point with band energies (11 atoms, 30 k-points, bands at 10 k-points): 6 s on 4 vCPUs (AMD EPYC).", "r²SCAN+SOC single point with band energies (11 atoms, 30 k-points, with a search for the band edges over many further k-points): 9 s on 16 vCPUs (AMD EPYC).", "Together these used 11 vCPU-minutes.", "Of these, the runs added for a study of the band edges with spin–orbit coupling (methods run: r²SCAN, r²SCAN+SOC) used 6.4 vCPU-minutes.", "A calculation may also rest on runs that weren't added for it."]}}